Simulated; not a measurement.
{"formula": "LiAl(PO4)(OH)", "space_group": "P-1", "property": "the electronic and static permittivities, Born charges and optical vibrations at Γ", "method": {"name": "the dielectric response, starting from the crystal as relaxed in RPBE", "program": "our DFT code", "run_in": "RPBE", "as_run": ["Our DFT code calculated the response to a field and the vibrations at Γ by perturbation theory in RPBE, for the relaxed crystal."], "by_quantity": ["birefringence: RPBE, of the electrons alone, at long wavelengths; in size", "refractive index: RPBE, of the electrons alone, at long wavelengths"], "in_general": "Perturbation theory gives the electronic permittivity and, except in most magnets, the Born charges. Where it can't take the ground state's functional, another stands in. Harmonic vibrations give the ions' part. Against measurements, r²SCAN's electronic permittivity was typically 5% off (HSE06's 2%), at worst 31% high or 66% low, and the top frequency 3%. Across 120 crystals, r²SCAN's static permittivity was typically 4% off below 20, and 21% above. Our DFT code gives the electrons' response and force constants. A repeat uses VASP. Our own scripts take slopes where runs give only forces or Berry phases, impose symmetry and sum rules, find the modes, and apply Gonze and Lee's formulas."}, "notes": ["Our DFT code calculated the response to a field and the vibrations at Γ by perturbation theory in RPBE, for the relaxed crystal."], "structure": {"cell": {"a": 5.142, "b": 5.31, "c": 7.218, "alpha": 106.65, "beta": 109.11, "gamma": 97.94}, "sites": [["Li", "2i", 0.253, 0.608, 0.1836], ["Al", "1a", 0, 0, 0], ["Al", "1b", 0, 0, 0.5], ["H", "2i", 0.3326, 0.0676, 0.342], ["P", "2i", 0.3262, 0.6451, 0.7658], ["O", "2i", 0.1278, 0.6796, 0.892], ["O", "2i", 0.1354, 0.9555, 0.2732], ["O", "2i", 0.266, 0.7988, 0.6093], ["O", "2i", 0.2966, 0.3374, 0.6575], ["O", "2i", 0.3555, 0.2448, 0.0798]], "relaxed_in": "RPBE", "starting_structure": "a measured one from the Crystallography Open Database"}, "values": {"electronic_permittivity": 2.72, "static_permittivity": 7.9, "refractive_index": 1.648, "birefringence": 0.031, "lowest_optical_vibration_at_Γ_in_cm⁻¹": 129, "highest_vibration_at_Γ_without_the_longitudinal_shift_in_cm⁻¹": 3475, "highest_vibration_at_Γ_with_the_longitudinal_shift_in_cm⁻¹": 3495}, "notes_on_the_results": {"notes": ["Electronic permittivity ε∞, with the ions held: principal values of 2.67, 2.71 and 2.77, with a mean of 2.72. Well below the gap and above the vibrations, the mean gives a refractive index of 1.648, and the birefringence is 0.031.", "Born charges in e, as means over directions, with their range over an element's sites: Li +1.12, Al +3.18 to +3.31, H +0.52, P +3.36, O −1.71 to −1.47.", "Static permittivity, with the ions free and the cell held: principal values of 7.33, 7.87 and 8.46, with a mean of 7.89. Of the 5.17 that the ions add to the mean, 0.64 comes from the vibration at 411 cm⁻¹ (kinetic energy 48% Al and 38% O), 0.57 from that at 434 cm⁻¹ (61% O and 24% Al) and 0.50 from that at 333 cm⁻¹ (57% Al, 26% O and 14% Li). The lowest vibration that adds 0.1 or more is at 181 cm⁻¹ (65% O and 26% Li), and adds 0.29. The polar vibrations' mean frequency, weighted by what each adds and taken over inverse squares, is 323 cm⁻¹.", "Optical vibrations at Γ, without the longitudinal shift, run from 129 to 3475 cm⁻¹, and number 51. The lowest one's kinetic energy is 89% O and 10% P, and the highest one's 94% H. With the field that a long polar wave brings, the highest frequency in any direction is 3495 cm⁻¹."]}, "run_times": {"this_calculation": ["Our DFT code, RPBE DFPT Γ-point phonons, permittivity and Born charges with their ground state (18 atoms, 60 k-points, further k-points of its own for the field's response): 37 s on 16 vCPUs (AMD EPYC)."]}}